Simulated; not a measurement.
{"formula": "Bi4Se5S", "space_group": "C2/m", "property": "lattice thermal conductivity", "of": {"temperature_K": 300}, "method": {"name": "harmonic phonons by finite displacements in r²SCAN+rVV10", "program": "Our DFT code for the forces and phonopy 4.13 for the interpolation, with our own scripts for the force constants and sums", "known_error": "In our tests of r²SCAN, 11 of 136 crystals with a measured structure had an imaginary mode, and in 7 crystals whose lowest mode was at 20i to 73i cm⁻¹, VASP's lay within 9 cm⁻¹ of it."}, "notes": ["The vibrations are calculated without spin–orbit coupling, which can shift them with such heavy atoms.", "The remaining notes are on the crystal's structure and ground state.", "Without spin–orbit coupling, the gap in r²SCAN+rVV10 of a compound of Pb, Bi or Po can be far wider than the real one, as it is in PbTe and Bi₂Te₃.", "With spin–orbit coupling a gap in r²SCAN+rVV10 is usually too narrow, so it needn't be nearer the real one than the gap without."], "caution": "Some of these results are doubtful; see the notes after them.", "values": {"conductivity_W_per_m_K": null}, "structure": {"cell": {"a": 18.18, "b": 4.14, "c": 8.152, "beta": 104.35}, "sites": [["Bi", "4i", 0.1759, 0, 0.591], ["Bi", "4i", 0.485, 0, 0.2377], ["Se", "2a", 0, 0, 0], ["Se", "4i", 0.3333, 0, 0.6702], ["Se", "4i", 0.3331, 0, 0.156], ["S", "2c", 0, 0, 0.5]], "relaxed_in": "r²SCAN+rVV10", "starting_structure": "a calculated one from the Alexandria database"}, "ground_state": {"method": "r²SCAN+rVV10", "program": "our DFT code", "energy_above_hull_meV_per_atom": 87, "magnetic_order": "none"}, "notes_on_the_results": {"notes": ["No conductivity was calculated, since the Boltzmann equation needs every phonon to be real.", "There are imaginary modes at 6 of the 6 wavevectors that were calculated. The lowest calculated mode is 47i cm⁻¹ at Γ. It has 86% of its kinetic energy on Se and 10% on Bi, and moves the atoms mostly along a. Se moves furthest. So the crystal would distort at 0 K, unless zero-point motion prevents it. Heat can make such a structure stable, which harmonic phonons can't show."]}, "run_times": {"this_property": ["Our DFT code, r²SCAN+rVV10 single point, 90 runs: from 16 s (10 atoms, 192 k-points) to 83 s (20 atoms, 96 k-points) on 16 vCPUs (AMD EPYC), summing to 79 min.", "Our DFT code, r²SCAN DFPT permittivity and Born charges with their ground state (10 atoms, 135 k-points, 600-point k-mesh for the density and further k-points of its own for the field's response): 3.2 min on 16 vCPUs (AMD EPYC).", "phonopy, phonon spectrum and thermal properties from given force constants (10 atoms): 3 s on 4 vCPUs (AMD EPYC).", "phonopy, phonon density of states from given force constants (10 atoms): 3 s on 4 vCPUs (AMD EPYC).", "Together these used 22 vCPU-hours."]}}